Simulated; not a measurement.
{"formula": "Mo2Co21B6", "space_group": "Fm-3m", "property": "a calculation that gave no result", "of": {"calculation": "small strains"}, "method": {"name": "small strains, for the crystal as relaxed in r²SCAN", "program": "The DFT code for the ground state"}, "notes": ["The remaining notes are on the crystal's structure and ground state.", "r²SCAN puts the magnetic metals Cr, Fe and Co too low in energy beside many of their compounds, so one that has been made can seem unstable, most of all where that element is among its competing phases.", "r²SCAN can give a metal moments that are too large, or that the real one lacks, and can choose the wrong order."], "structure": {"cell": {"a": 10.407}, "sites": [["Mo", "8c", 0.25, 0.25, 0.25], ["Co", "4a", 0, 0, 0], ["Co", "32f", 0.3819, 0.3819, 0.3819], ["Co", "48h", 0, 0.1712, 0.1712], ["B", "24e", 0.2749, 0, 0]], "relaxed_in": "r²SCAN", "starting_structure": "a calculated one from the Materials Project"}, "ground_state": {"method": "r²SCAN", "program": "dft", "energy_above_hull_meV_per_atom": 31, "magnetic_order": "ferromagnetic"}, "notes_on_the_results": {"notes": ["A strained cell's electrons did not reach self-consistency."]}, "run_times": {"this_calculation": ["r²SCAN relaxation in a fixed cell for the elastic constants, with its SCF unconverged, 4 runs (29 atoms, 9×9×9 k-mesh, spin-polarised): 9.6 to 32 min each on 16 vCPUs (AMD EPYC), summing to 79 min."]}}